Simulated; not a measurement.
{"step": "Pt(CH3)3(Cp)* → Pt(CH3)2(Cp)* + CH3*", "covered_by": "I*, 9 in the cell, or 5.7 a nm²", "abbreviations": {"Cp": "cyclopentadienyl, C5H5"}, "face": "PtSi(011)", "about": "Part of a network of reactions for the thermal atomic layer deposition of PtSi on itself. The slab was cut from the crystal at rev-vdW-DF2's lattice (a = 5.657, b = 3.626, c = 5.967 Å), and is 8.2 Å thick, with its lowest 50% of atoms held and Si outermost. In rev-vdW-DF2 it had the lowest surface energy of 37 endings of 9 low-index faces that aren't polar, each in its smallest cell, at chemical potentials midway between those of the film's equilibria with its two neighbouring solids. In rev-vdW-DF2's tests of this slab with Cl, CO and an adatom, a finer k-mesh than the energies' moved an energy of adsorption by up to 0.02 eV (1.4%), and more held layers by 0.11 eV (9.7%), where the percentages are of those energies' mean size.", "method": "Plane-wave PAW DFT in our DFT code. rev-vdW-DF2 made the structures and vibrations, from starts that learned potentials proposed, and r²SCAN+rVV10, optB88-vdW and RPBE are single points on those structures. optB88-vdW is close kin to rev-vdW-DF2, so their agreement shows little. RPBE has no dispersion, so it binds large fragments too weakly, to the slab and to each other. A star marks what is adsorbed. Energies are electronic, with no zero-point energy unless they say so. PET-MAD ran with D3 dispersion. The slab is Pt48Si48, with its lowest 48 atoms held, in a cell of 1.58 nm² by 30 Å, with a dipole correction. Its k-mesh is 2×2 shifted for structures and 2×2 shifted for energies, which are extrapolated from a Gaussian smearing of 0.2 eV. Each energy had a search for lower electronic states. rev-vdW-DF2's also tested for a magnet, and the other methods have spin only where it found one. In a bond or a structure the slab's atoms are marked (s) and the layer's (l), and z is from the slab's highest atom under the layer alone. Atoms count as bonded within 1.22 times the sum of their covalent radii plus 0.1 Å, and hollows of different stacking aren't told apart. Wavenumbers are with the slab held still, so by the reduced mass the stretch of a bond to one of its atoms is too low, by up to about half where that atom is much the lighter. The layer is held still too, so the stretch of a heavy atom's bond to one of its light atoms can be several times too low. The layer's copies are spectators, and whatever the equation names is added to them. Every structure has that same count, which stay whole on the slab but are arranged anew, and its energy is taken against the layer alone, as its own search arranged it, which needn't be the lowest way. What is added can squeeze the spectators into the rest of a small cell, which can cost more than on a wide face at this coverage. Only a metal atom that is added, bare or in a complex, may bond to spectators, and not if one of its ligands is their like. Any other bond to one counts as another species, and so as another step. Whether such a layer would form, or last at a process's temperature, isn't tested here. Each reactant and product is at its lowest found, in a cell of its own with the whole layer. But Pt(CH3)3(Cp)* was sought by landing the free molecule, so a lower form may lie behind a barrier. A path may pass through such a form, and the values still count from the given one.", "the_layer_alone_in_rev-vdW-DF2": {"copies_by_their_bonds": {"I to 1 Si": 8, "I to 2 Pt and 1 Si": 1}, "it_rebuilds_the_face": "It moves atoms of the slab by up to about 0.9 Å."}, "search": "The learned potential PET-MAD began 18 scans and 40 guesses with the bonds half made, tried tops in 80 further arrangements of the spectators, and refined the lowest. DFT tried 1 of its lowest paths, and a lower one may exist. Moves between sites, of the spectators too, are taken to be faster than the step.", "known_errors": ["Against 15 barriers of small molecules on Ru, Rh, Ir and NiAl, derived from measurements (three are those of functionals that match molecular beams, one of them RPBE), the mean absolute error was 0.41 eV (46% of the mean size) in rev-vdW-DF2, 0.50 (55%) in r²SCAN+rVV10, 0.35 (39%) in optB88-vdW and 0.16 (18%) in RPBE. On average rev-vdW-DF2 put the 7 from the gas 0.56 eV (77%) too low, the 5 splittings on the surface 0.29 eV (31%) too low and the 3 recombinations 0.28 eV (22%) too high. In rev-vdW-DF2, 29 differences between them of over 0.2 eV (0.87 on average) were 58% off, and 86% had the right sign. So rev-vdW-DF2 missed our pass mark (0.2 eV and 25%, with differences under 50% off and 85% right in sign). RPBE met it. Trends between faces are barely tested. No measured case had a halogen, a precursor or a large ligand, or was on Mo or a silicide.", "In all 26 whole reactions that were checked against tabulated enthalpies (of metal halides, carbonyls and RuO₄), all four methods put the way from the gaseous precursor to the film too far uphill, by a mean 1.6 to 1.9 eV a molecule (47% to 57% of the mean size). Their spread doesn't show this error, and how it's shared among the steps is unknown.", "That check is of clean faces. Among spectators only two values were checked, water's binding among O on Ru and CO's barrier to burning among O on Rh (with 0.44 of a layer, against the measured 0.5), and the mean absolute error was 0.18 eV (20% of the mean size) in rev-vdW-DF2, 0.33 (37%) in r²SCAN+rVV10, 0.18 (21%) in optB88-vdW and 0.27 (30%) in RPBE. These are too few for a pass.", "A lower arrangement may exist. A fragment that is no step's reactant has seldom had such a start.", "Of 161 random states and tops on covered faces, a search twice as long from another seed found one lower by over 0.1 eV for 29 (18%), by 1.12 eV at most, and only a higher one for 25. It found one for 1 of the 2 that had none.", "In 14 random cases with no spin in the narrower cells, VASP's r²SCAN+rVV10 gave the saddles' heights over their two ends within 0.008 eV of this program's on average (1.0% of their mean size), and 0.04 eV at worst."], "outcome": "The top is a saddle that was converged on DFT's forces, with a negative curvature along its mode. DFT relaxations from its two sides gave the structures before and after it. Those could stop at 0.05 eV/Å, so either may be a shelf and no true minimum.", "top_above_the_reactants_eV": {"covered": {"rev-vdW-DF2": 1.11, "r²SCAN+rVV10": 1.18, "optB88-vdW": 1.13, "RPBE": 2.21, "range": "1.10 eV, 78% of their mean size (0.07 eV without RPBE)"}, "clean": {"rev-vdW-DF2": 0.38, "r²SCAN+rVV10": 0.42, "optB88-vdW": 0.36, "RPBE": 0.52}}, "top_above_the_free_molecule_eV": {"covered": {"rev-vdW-DF2": 0.68, "r²SCAN+rVV10": 0.66, "optB88-vdW": 0.54, "RPBE": 2.46, "range": "1.92 eV, 177% of their mean size (0.14 eV without RPBE)", "signs": "agree"}, "clean": {"rev-vdW-DF2": -0.45, "r²SCAN+rVV10": -0.64, "optB88-vdW": -0.55, "RPBE": 0.64}}, "rise_of_the_top_from_the_clean_face_eV": {"rev-vdW-DF2": 1.13, "r²SCAN+rVV10": 1.3, "optB88-vdW": 1.09, "RPBE": 1.82, "range": "0.73 eV, 55% of their mean size (0.21 eV without RPBE)", "signs": "agree"}, "rates": {"about": "By transition-state theory, at kT/h over the highest in free energy of the top and the two sides, with no tunnelling, diffusion or count of equivalent paths. Where two fragments meet, a constant is per site, and is to be multiplied by both coverages. The adsorbate's atoms vibrate harmonically on a rigid slab, with imaginary modes and those under 50 cm⁻¹ raised to that, which understates the entropy of what is loosely bound. They leave out the layer's own vibrations and the entropy of its arrangements. The products apart have no energy here, so no rise to them is counted.", "°C": [200, 300, 400], "forward": {"rev-vdW-DF2_zero_point_change_to_the_top_eV": -0.03, "rev-vdW-DF2_prefactor_over_the_top_at_300_°C_per_s": "1.6e+12", "log10_rate_constant_per_s": {"rev-vdW-DF2": [0.7, 2.8, 4.2], "r²SCAN+rVV10": [0.0, 2.2, 3.7], "optB88-vdW": [0.5, 2.6, 4.0], "RPBE": [-11.0, -6.9, -4.0], "range": [11.7, 9.7, 8.2], "range_without_RPBE": [0.7, 0.6, 0.5]}}, "from_the_gas": {"about": "Of an ideal gas that is trapped at every collision, and then either leaves or takes this step, on 15 sites a nm². It assumes a free way to where the path begins, which may be a ready hole in the layer, so the real chance may be orders of magnitude lower.", "collisions_per_site_and_s_at_10_Pa": [4600.0, 4200.0, 3900.0], "log10_chance_per_collision_if_the_way_in_is_free": {"rev-vdW-DF2": [-13.3, -11.9, -10.8], "r²SCAN+rVV10": [-13.1, -11.7, -10.7], "optB88-vdW": [-11.8, -10.6, -9.8], "RPBE": [-32.3, -27.5, -24.2], "range": [20.5, 16.9, 14.4], "range_without_RPBE": [1.5, 1.3, 1.0]}}}, "in_rev-vdW-DF2": {"apart": {"Pt(CH3)3(Cp)*": "it lies clear of the slab"}, "along_the_path": {"before": {"eV_against_the_top_on_the_structures_mesh": -1.1, "parting_Pt1–C10_Å": 2.07, "bonded": "it lies clear of the slab"}, "top": {"eV_against_the_top_on_the_structures_mesh": 0.0, "parting_Pt1–C10_Å": 2.33, "bonded": "C to 1 Si"}, "after": {"eV_against_the_top_on_the_structures_mesh": -0.45, "parting_Pt1–C10_Å": 3.75, "bonded": "C to 1 Si"}}, "at_the_top": {"bonds_to_the_slab_Å": {"C10–Si(s)": [2.21]}, "own_bonds_Å": {"Pt1–C2": 2.08, "Pt1–C6": 2.08, "Pt1–C10": 2.33, "Pt1–C14": 2.3, "Pt1–C16": 2.4, "C14–C16": 1.41, "Pt1–C18": 2.41, "C16–C18": 1.45, "Pt1–C20": 2.32, "C18–C20": 1.41, "Pt1–C22": 2.2, "C14–C22": 1.45, "C20–C22": 1.45}, "bader_charge_e": 0.1, "bader_charges_e": {"Pt1": 0.48, "C2": -0.09, "C6": -0.1, "C10": -0.47, "C14": -0.06, "C16": -0.09, "C18": -0.08, "C20": -0.07, "C22": -0.09}, "work_function_eV": {"the_layer_alone": 4.97, "with_it": 4.11}, "wavenumbers_cm-1": "314i 11i 32 46 59 71 82 94 128 143 151 180 191 229 236 252 255 272 329 531 537 556 558 726 779 792 807 811 822 828 836 849 854 893 897 918 943 973 1001 1041 1050 1105 1210 1236 1247 1258 1321 1326 1344 1395 1404 1405 1419 1428 1435 2914 2940 2946 3027 3028 3042 3054 3094 3125 3135 3138 3141 3149 3156", "to_the_nearest_spectators_Å": ["H12–I(l) 2.79", "H5–I(l) 3.02", "H17–I(l) 3.03"], "structure_Å": "Pt1 0.00 0.00 4.08; C2 -2.05 0.09 4.42; H3 -2.19 0.48 5.44; H4 -2.51 0.77 3.69; H5 -2.50 -0.90 4.35; C6 -0.25 -2.06 3.95; H7 -1.07 -2.33 3.28; H8 -0.46 -2.44 4.96; H9 0.69 -2.49 3.58; C10 -0.46 0.15 1.81; H11 -0.57 -0.94 1.76; H12 0.53 0.62 1.74; H13 -1.35 0.77 1.82; C14 1.93 -0.15 5.33; H15 2.41 -1.12 5.45; C16 2.25 0.82 4.35; H17 3.02 0.72 3.60; C18 1.36 1.94 4.53; H19 1.34 2.85 3.93; C20 0.50 1.67 5.61; H21 -0.29 2.31 5.98; C22 0.81 0.34 6.10; H23 0.36 -0.15 6.96; Si(s) -0.32 0.08 -0.40; I(l) 2.46 2.51 1.07; I(l) -3.68 -1.98 1.78; I(l) 5.64 0.70 2.08"}}, "notes": ["Pt(CH3)3(Cp)* is bound differently on the clean face (C to 1 Si), so the two faces' values are of unlike states.", "In RPBE the reactant lies above the free molecule at this structure, so barriers and rates from that state mean little there."], "doubts": ["Some of these results are doubtful; see the notes after them."], "notes_on_the_results": {"doubts": ["Pt(CH3)3(Cp)*, with the layer, moves an atom of the slab by about 0.87 Å, so it doesn't simply lie on the face as that was cut.", "The top, with the layer, moves an atom of the slab by about 0.82 Å, so it doesn't simply lie on the face as that was cut."]}, "run_times": ["a search for a fragment's layers with the learned potential PET-MAD (116 atoms): 3,617 s on 16 vCPUs (AMD EPYC).", "anneals by molecular dynamics, and relaxations with a learned potential, and not DFT (105 atoms): 71 s on one shared H100.", "relaxations with a learned potential, and not DFT (105 atoms): 2 s on one shared H100.", "rev-vdW-DF2 relaxation of a slab in our DFT code, 5 runs (105 atoms): 130 to 355 s each on 16 vCPUs (AMD EPYC, Intel Xeon).", "rev-vdW-DF2 single point on a slab in our DFT code, with a search for lower electronic states, 4 runs (105 to 128 atoms): 71 to 561 s each on 16 vCPUs (AMD EPYC, Intel Xeon).", "a search for a fragment's poses with the learned potential PET-MAD (119 atoms): 1,479 s on 16 vCPUs (Intel Xeon).", "a search for a step's saddles with the learned potential PET-MAD, 2 runs (119 to 128 atoms): 1,792 to 2,683 s each on 16 vCPUs (AMD EPYC).", "a search for a fragment's poses among spectators with the learned potential PET-MAD (128 atoms): 960 s on 16 vCPUs (Intel Xeon).", "rev-vdW-DF2 search for a saddle and its ends in our DFT code, with the learned potential PET-MAD choosing the steps (128 atoms): 1,742 s on 16 vCPUs (Intel Xeon).", "r²SCAN+rVV10 single point on a slab in our DFT code, with a search for lower electronic states, 2 runs (105 to 128 atoms): 265 to 316 s each on 16 vCPUs (AMD EPYC, Intel Xeon).", "optB88-vdW single point on a slab in our DFT code, with a search for lower electronic states, 2 runs (105 to 128 atoms): 61 to 273 s each on 16 vCPUs (AMD EPYC, Intel Xeon).", "RPBE single point on a slab in our DFT code, with a search for lower electronic states, 2 runs (105 to 128 atoms): 36 to 69 s each on 16 vCPUs (AMD EPYC, Intel Xeon).", "rev-vdW-DF2 force constants of an adsorbate by finite differences in our DFT code, 4 runs (128 atoms): 909 to 2,855 s each on 16 vCPUs (AMD EPYC, Intel Xeon)."]}